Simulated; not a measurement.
{"formula": "TaCoRhCu", "space_group": "Pmmm", "property": "orbital make-up of the electronic states", "method": {"name": "r²SCAN, with Löwdin's projections of the states", "program": "our DFT code", "known_error": "In our tests on 61 crystals, our DFT code and VASP agreed within 0.05 eV on a centre and 1 point on a share nine times in ten, but another choice of orbitals often changes a share by 10 to 60% of itself, and typically moves a centre by 0.1 eV, or by 0.3 for an early metal's d and 0.7 for a metal's p."}, "notes": ["Our DFT code projects the states on free atoms' orbitals, made orthogonal by Löwdin's method, and our own script averages over energy, so counts and shares are approximate.", "A shell's centre is the mean energy of the middle 80% of its filled states, over all its element's atoms, and its marks are the means around their 10% and 90% points. Its count includes its share of the bonds, so a formally empty shell has one too.", "Energies are from the Fermi level, and states are counted down to −12 eV, or −17 for Ta 5d. A shell may have gaps between its marks, so its centre is a mean and needn't be a level. Weight in a distant band can pull a mark far out, and the centre too.", "Densities of states are of both spins, and are converged to about 5%, except beside narrow peaks and in dips. Those at the Fermi level are averaged over about 0.1 eV, so beside a steep edge they take in its tail.", "The rest of the states lies in shells that aren't named, such as most elements' outer s, or in no orbital, as between the atoms. Most metals' empty p shells aren't projected on, so their neighbours' counts and shares take in part of that weight.", "These states are calculated without spin–orbit coupling, which would split Ta 5d.", "The remaining notes are on the crystal's structure and ground state.", "r²SCAN puts the magnetic metals Cr, Fe and Co too low in energy beside many of their compounds, so one that has been made can seem unstable, most of all where that element is among its competing phases."], "structure": {"cell": {"a": 3.469, "b": 3.824, "c": 3.938}, "sites": [["Ta", "1a", 0, 0, 0], ["Co", "1f", 0.5, 0.5, 0], ["Rh", "1d", 0.5, 0, 0.5], ["Cu", "1g", 0, 0.5, 0.5]], "relaxed_in": "r²SCAN", "starting_structure": "a calculated one from the Alexandria database"}, "values": {"filled_shells": {"Ta 5d": {"electrons_per_atom": 3.9, "centre_eV": -3.79, "lower_mark_eV": -6.0, "upper_mark_eV": -1.5}, "Co 3d": {"electrons_per_atom": 8.0, "centre_eV": -1.93, "lower_mark_eV": -4.1, "upper_mark_eV": -0.8}, "Rh 4d": {"electrons_per_atom": 8.3, "centre_eV": -3.66, "lower_mark_eV": -5.7, "upper_mark_eV": -1.4}, "Cu 3d": {"electrons_per_atom": 9.6, "centre_eV": -3.66, "lower_mark_eV": -5.0, "upper_mark_eV": -2.1}}, "states_at_the_fermi_level_per_eV_per_atom": 0.17, "mean_states_per_eV_per_atom_in_ranges_from_the_fermi_level": {"−1.5 to 0 eV": 0.85, "−0.3 to 0 eV": 0.14, "0 to 0.3 eV": 0.23, "0 to 1.5 eV": 0.98}, "shares_at_the_fermi_level_percent": {"Ta 5d": 32, "Co 3d": 27, "Rh 4d": 13, "Cu 3d": 8, "the rest": 19}, "states_at_the_fermi_level_per_eV_per_atom_of_its_element": {"Ta 5d": 0.21, "Co 3d": 0.18, "Rh 4d": 0.089, "Cu 3d": 0.051}}, "ground_state": {"method": "r²SCAN", "program": "our DFT code", "energy_above_hull_meV_per_atom": 69, "magnetic_order": "none"}, "notes_on_the_results": {"notes": ["Within 1.5 eV of the Fermi level the density of states, per eV and atom and averaged over about 0.1 eV, is highest (1.60) at +1.25 eV. Within 1.5 eV of the Fermi level it is lowest (0.14) at −0.20 eV."]}, "run_times": {"this_property": ["Our DFT code, r²SCAN single point with density of states (4 atoms, 810 k-points, 5,491-point k-mesh for the density of states): 38 s on 4 vCPUs (AMD EPYC)."]}}